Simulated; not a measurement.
{"film": "amorphous SiO₂ with one OH group to six Si", "guest": "Au", "method": "Plane-wave PAW DFT in our DFT code, at Γ, in fixed periodic cells with one added atom of the guest. Many starts were proposed by a learned potential, and r²SCAN found every structure here, with a cutoff of 330 eV, coarse grids and a held total spin. Energies are single points at those structures, with a free spin and the program's search for lower electronic states, in r²SCAN, r²SCAN+rVV10 and PBEsol at 570 eV, and in HSE06 and DD-PBE0 at 510 eV. (The cutoffs are smooth, and the program's warnings quote their upper ends, 10% higher.) Another method may prefer another site, spin or path than r²SCAN's. DD-PBE0 is PBE0 with 1/ε∞ of exact exchange, here 0.47. A full shell with a wide gap was tested for a magnetic state only in r²SCAN. There is no spin–orbit coupling, and no thermal or zero-point term. A cell's highest filled and lowest empty Kohn–Sham levels are given where they lie at the guest, shifted for its images, which can put them outside the gap.", "cells": "The film is modelled by 5 periodic cells, with no surface, which were chosen from 12 for a low energy and a wide gap. Each was built from chosen groups, with no dangling bond, by Wooten, Winer and Weaire's bond switching on our own rough springs, at a chosen 2.15 g/cm³, so its chemistry is assumed, and a deposited film has more defects. The learned potential PET-MAD-S 1.6 then relaxed each, with or without a brief anneal, and kept whichever of 60 or more local disturbances lowered it, and r²SCAN+rVV10 relaxed it to zero stress. This record uses 3 of them.", "check_against_measurements": "We found no measured energy of solution or charge level to check these against. Ten ions' bonds in silica, two silicate glasses and As₂Se₃ were a mean of 3.7% from those in X-ray absorption, and mostly too long, which missed our mark of 3%. The measured ions have compensating charges nearby, which these lack, and six are in a glass of another composition.", "known_errors": "Cells scatter by a median 0.14 eV, and in 10 trials another seed's first search moved the stablest energy by a mean of 0.15 eV (each about 6% of a typical one), and at worst by 0.65 eV. In cells four times as large, 9 energies at charge +1 moved by a mean of 0.02 eV (about 1%), 16 at +2 by 0.10 eV (2%), and 10 at higher charges by 0.25 eV (5%), and at worst by 0.53 eV. About a tenth of charged sites have a potential that is centred away from the guest, and can be further off. VASP's r²SCAN, at the same structures, differed from 21 energies of solution by a mean of 0.04 eV (1.5%). A search twice as hard found a site over 0.1 eV lower for 16 of 81 charges, and ended that much higher for 3. Real films have rarer and deeper sites, and other defects, than a few small cells do, and their density may differ.", "film_alone": {"atoms_in_a_cell": {"Si": 36, "O": 75, "H": 6}, "density_g_per_cm3": 2.2, "r²SCAN_permittivity_at_Γ_as_a_median_of_three_cells": {"static": 3.94, "optical": 2.13}, "gap_at_Γ_eV": {"r²SCAN": 6.36, "r²SCAN+rVV10": 6.23, "PBEsol": 5.64, "HSE06": 7.5, "DD-PBE0": 10.59}}, "definitions": "An energy of solution is that of moving one atom from its own crystal (fcc Au, relaxed in each semilocal method on a dense mesh), or from the vacuum, to the lowest site found in a cell. Any electrons go to or from the middle of that method's gap. A real contact sets another Fermi level, and each eV higher adds the charge × 1 eV, so a negative energy needn't mean that the metal dissolves. A charge is the whole cell's, and needn't be the guest's oxidation state. Its images are corrected by Kumagai and Oba's scheme. Charges from −1 to +3 were tried. A learned potential relaxed over 100 starts in a cell, in its voids and its bonds, and at each charge r²SCAN relaxed the lowest few and some others. In cell 1 r²SCAN also started from low sites found there for Cr. The guest replaces no atom, so a slow reaction with the film could end lower. A charge has values only if r²SCAN leaves no loose electron, hole or spin in the film in at least half of the cells, though the film's own bonds may take up or give a pair of electrons. A level under 0 or over the gap lies in a band. Two of the film's atoms count as bonded up to 0.33 Å over their covalent radii's sum, unless both are Si, Ge, B or P and they share two or more N, O or C neighbours. A bond is listed as broken or made only if their distance also changes by over 0.5 Å, and a metal's contacts with metals, Si or Ge aren't listed.", "stablest_charge_at_mid-gap": {"r²SCAN": "+1", "r²SCAN+rVV10": "+1", "PBEsol": "+1", "HSE06": "+1", "DD-PBE0": "+1"}, "its_mean_energy_of_solution_eV": {"from_its_crystal": {"r²SCAN": 2.64, "r²SCAN+rVV10": 2.59, "PBEsol": 2.79}, "from_the_free_atom": {"r²SCAN": -0.79, "r²SCAN+rVV10": -1.22, "PBEsol": -0.94, "HSE06": -0.58, "DD-PBE0": -0.99}}, "references'_moments_μB": {"the_free_atom": 1.0}, "mean_charge_levels_over_the_valence_edge_eV": {"r²SCAN": {"+2/+1": -0.42, "+1/−1": 3.37}, "r²SCAN+rVV10": {"+2/+1": -0.41, "+1/−1": 3.37}, "PBEsol": {"+2/+1": -0.55, "+1/−1": 3.07}, "HSE06": {"+2/+1": 0.29, "+1/0": 4.39, "0/−1": 4.43}, "DD-PBE0": {"+2/+1": 2.04, "+1/0": 6.38, "0/−1": 6.51}}, "methods_agree_on": {"the_stablest_charge": true, "the_sign_from_its_crystal": true, "the_sign_from_the_free_atom": true}, "by_charge": {"−1": {"mean_from_its_crystal_eV": {"r²SCAN": 3.02, "r²SCAN+rVV10": 3.1, "PBEsol": 3.3}, "mean_from_the_free_atom_eV": {"r²SCAN": -0.41, "r²SCAN+rVV10": -0.72, "PBEsol": -0.43, "HSE06": 0.74, "DD-PBE0": 1.31}, "r²SCAN_lowest_sites": {"cell 1": {"from_its_crystal_eV": 3.25, "charge_correction_in_that_eV": 0.42, "film's_bonds_changed": {"broken": {"O–H": 1}}, "neighbours_Å": "H 1.53, O 2.15", "guest's_Bader_charge_e": 0.01, "cell's_moment_μB": 0, "highest_filled_level": {"over_the_film's_valence_edge_eV": 3.38, "share_on_the_guest": 0.62}, "atoms_within_3.6_Å_of_the_guest_xyz": "H 0.09 0.91 -1.23; O -0.02 -1.30 1.70; H -1.08 1.11 1.87; H 1.33 -0.48 2.01; O 2.15 0.09 1.95; O 2.04 -2.02 -0.94; O -0.54 -2.78 -1.23; O -1.89 0.99 2.39; O -3.14 0.69 0.09; Si -1.32 -2.01 2.25; Si -3.00 0.14 1.58; O -2.70 -1.46 1.55; Si 0.98 -3.24 -0.94; O -2.86 -1.50 -1.44; Si -3.32 0.04 -1.36; O -2.50 0.92 -2.42"}, "cell 2": {"from_its_crystal_eV": 3.1, "charge_correction_in_that_eV": 0.42, "film's_bonds_changed": {"broken": {"O–H": 1}}, "neighbours_Å": "H 1.55, O 2.09", "guest's_Bader_charge_e": 0.03, "cell's_moment_μB": 0, "highest_filled_level": {"over_the_film's_valence_edge_eV": 3.64, "share_on_the_guest": 0.68}, "atoms_within_3.6_Å_of_the_guest_xyz": "H -0.12 0.80 1.32; O 0.05 -1.15 -1.74; H -1.97 -1.33 -0.39; O -2.74 1.58 -0.55; Si 1.05 -0.96 -2.94; O 2.30 1.83 1.54; O -0.69 -3.15 0.86; O -2.82 -1.67 -0.75; O -0.96 -1.44 2.96; O 3.29 -0.62 1.27"}, "cell 3": {"from_its_crystal_eV": 2.71, "charge_correction_in_that_eV": 0.42, "film's_bonds_changed": {"broken": {"O–H": 1}}, "neighbours_Å": "H 1.55, O 2.09, H 2.21", "guest's_Bader_charge_e": 0.07, "cell's_moment_μB": 0, "highest_filled_level": {"over_the_film's_valence_edge_eV": 3.23, "share_on_the_guest": 0.68}, "atoms_within_3.6_Å_of_the_guest_xyz": "H 1.04 1.06 -0.43; O -1.43 -1.43 0.51; H 1.46 -0.05 1.66; Si -1.54 -1.84 2.02; O 2.21 -0.09 2.32; O -0.85 -1.12 -2.90; O -0.97 -0.69 3.06; O 0.73 -2.79 -1.64; O 2.86 -1.34 -1.05; O -2.96 1.79 -0.06; O -2.29 1.04 -2.43"}}}, "0": {"mean_from_its_crystal_eV": {"r²SCAN": 3.04, "r²SCAN+rVV10": 3.1, "PBEsol": 3.47}, "mean_from_the_free_atom_eV": {"r²SCAN": -0.39, "r²SCAN+rVV10": -0.72, "PBEsol": -0.26, "HSE06": 0.05, "DD-PBE0": 0.1}, "r²SCAN_lowest_sites": {"cell 1": {"from_its_crystal_eV": 3.09, "film's_bonds_changed": "none", "neighbours_Å": "none (the nearest is O at 3.02)", "guest's_Bader_charge_e": 0.03, "cell's_moment_μB": 1.0, "guest's_Hirshfeld_moment_μB": 0.8, "highest_filled_level": {"over_the_film's_valence_edge_eV": 2.51, "share_on_the_guest": 0.78}, "lowest_empty_level": {"over_the_film's_valence_edge_eV": 3.64, "share_on_the_guest": 0.76}, "atoms_within_3.6_Å_of_the_guest_xyz": "O -1.94 -1.07 -2.06; O 0.72 -1.72 2.67; O -1.65 2.72 1.28; O 2.62 -0.79 -2.11; O 1.27 1.32 -2.96"}, "cell 2": {"from_its_crystal_eV": 3.03, "film's_bonds_changed": "none", "neighbours_Å": "none (the nearest is O at 3.38)", "guest's_Bader_charge_e": 0.03, "cell's_moment_μB": 1.0, "guest's_Hirshfeld_moment_μB": 0.79, "highest_filled_level": {"over_the_film's_valence_edge_eV": 2.25, "share_on_the_guest": 0.78}, "lowest_empty_level": {"over_the_film's_valence_edge_eV": 3.37, "share_on_the_guest": 0.76}, "atoms_within_3.6_Å_of_the_guest_xyz": "O -2.26 -1.84 1.71; O 2.34 -0.71 2.39; O -0.90 1.97 -2.66; O 3.27 -1.08 -0.01; O 0.81 0.16 -3.35; O 0.69 -3.33 -0.92"}, "cell 3": {"from_its_crystal_eV": 3.0, "film's_bonds_changed": "none", "neighbours_Å": "H 2.14", "guest's_Bader_charge_e": 0.04, "cell's_moment_μB": 1.0, "guest's_Hirshfeld_moment_μB": 0.7, "highest_filled_level": {"over_the_film's_valence_edge_eV": 2.66, "share_on_the_guest": 0.62}, "lowest_empty_level": {"over_the_film's_valence_edge_eV": 3.76, "share_on_the_guest": 0.62}, "atoms_within_3.6_Å_of_the_guest_xyz": "H -1.45 -1.57 -0.04; O 1.53 -0.61 2.04; O -0.27 3.05 -0.11; O 2.67 1.33 0.76; O -2.16 -2.18 0.29; O 2.19 -1.98 -1.20; H 1.57 -1.53 2.35; O 1.82 2.39 -1.55; Si 2.99 0.00 1.64; O -1.57 -1.34 2.77; Si 3.04 1.65 -0.79"}}}, "+1": {"mean_from_its_crystal_eV": {"r²SCAN": 2.64, "r²SCAN+rVV10": 2.59, "PBEsol": 2.79}, "mean_from_the_free_atom_eV": {"r²SCAN": -0.79, "r²SCAN+rVV10": -1.22, "PBEsol": -0.94, "HSE06": -0.58, "DD-PBE0": -0.99}, "r²SCAN_lowest_sites": {"cell 1": {"from_its_crystal_eV": 2.89, "charge_correction_in_that_eV": 0.35, "film's_bonds_changed": "none", "neighbours_Å": "O 2.06, O 2.12", "guest's_Bader_charge_e": 0.56, "cell's_moment_μB": 0, "highest_filled_level": {"over_the_film's_valence_edge_eV": 0.61, "share_on_the_guest": 0.69}, "lowest_empty_level": {"over_the_film's_valence_edge_eV": 4.6, "share_on_the_guest": 0.4}, "atoms_within_3.6_Å_of_the_guest_xyz": "O 0.20 -1.90 -0.79; O -0.57 2.02 0.25; H 0.97 -1.94 -1.39; O -2.51 0.60 -0.64; O 2.50 0.73 -0.74; H -0.73 2.38 1.16; Si -1.86 2.06 -0.82; O 2.82 -1.25 0.82; Si -0.02 -3.22 0.20; Si 3.18 -0.75 -0.67; O 0.26 0.26 -3.35; O -1.27 2.14 -2.31; O 2.40 1.71 1.74; O -1.95 -1.07 2.63; O -1.44 -3.04 0.88; Si 2.97 1.92 0.27"}, "cell 2": {"from_its_crystal_eV": 2.56, "charge_correction_in_that_eV": 0.35, "film's_bonds_changed": "none", "neighbours_Å": "O 2.05, O 2.10", "guest's_Bader_charge_e": 0.58, "cell's_moment_μB": 0, "highest_filled_level": {"over_the_film's_valence_edge_eV": 0.12, "share_on_the_guest": 0.76}, "lowest_empty_level": {"over_the_film's_valence_edge_eV": 4.6, "share_on_the_guest": 0.43}, "atoms_within_3.6_Å_of_the_guest_xyz": "O 1.64 -0.29 -1.20; O -1.72 0.16 1.19; H 2.48 -0.51 -0.76; O -0.07 -1.15 2.65; O -0.07 -0.21 -3.07; Si -1.48 -0.41 2.74; Si 1.50 0.02 -2.85; Si -3.20 0.15 0.37; O -2.93 1.02 -0.94; O -0.29 3.21 0.67; O 1.76 2.95 -0.96"}, "cell 3": {"from_its_crystal_eV": 2.48, "charge_correction_in_that_eV": 0.36, "film's_bonds_changed": "none", "neighbours_Å": "O 2.05, O 2.07", "guest's_Bader_charge_e": 0.57, "cell's_moment_μB": 0, "highest_filled_level": {"over_the_film's_valence_edge_eV": 0.04, "share_on_the_guest": 0.74}, "lowest_empty_level": {"over_the_film's_valence_edge_eV": 4.59, "share_on_the_guest": 0.43}, "atoms_within_3.6_Å_of_the_guest_xyz": "O 1.46 1.28 -0.65; O -1.63 -1.06 0.71; H 1.50 2.06 -0.05; O -0.84 2.73 -0.59; O 0.96 1.22 2.50; Si -2.65 -1.38 -0.59; Si -2.02 -0.88 2.35; O -2.97 -0.03 -1.44; O -1.78 -2.36 -1.56; O -1.22 1.37 -2.81; O -0.67 -0.71 3.22; Si 2.71 1.25 -1.75; O 2.47 -0.11 -2.55"}}}, "+2": {"mean_from_its_crystal_eV": {"r²SCAN": 6.24, "r²SCAN+rVV10": 6.12, "PBEsol": 6.16}, "mean_from_the_free_atom_eV": {"r²SCAN": 2.81, "r²SCAN+rVV10": 2.3, "PBEsol": 2.43, "HSE06": 2.88, "DD-PBE0": 2.27}, "r²SCAN_lowest_sites": {"cell 1": {"from_its_crystal_eV": 6.12, "charge_correction_in_that_eV": 1.53, "film's_bonds_changed": "none", "neighbours_Å": "O 2.06, O 2.09, O 2.32, O 2.45", "guest's_Bader_charge_e": 1.03, "cell's_moment_μB": 1.0, "guest's_Hirshfeld_moment_μB": 0.57, "lowest_empty_level": {"over_the_film's_valence_edge_eV": -0.66, "share_on_the_guest": 0.57}, "atoms_within_3.6_Å_of_the_guest_xyz": "O 0.16 -1.96 -0.59; O -0.57 1.97 0.41; O 2.25 0.43 -0.35; O -2.41 0.39 -0.20; H 0.97 -2.08 -1.17; H -0.71 2.23 1.37; Si -1.96 1.95 -0.56; O 0.17 0.15 -3.04; O -1.47 1.97 -2.07; Si 3.15 -1.00 -0.36; Si -0.11 -3.29 0.43; Si 2.84 1.72 0.56; O 2.87 -1.46 1.15; O 2.31 1.54 2.04; O -1.54 -3.02 1.05"}, "cell 2": {"from_its_crystal_eV": 6.26, "charge_correction_in_that_eV": 1.59, "film's_bonds_changed": "none", "neighbours_Å": "O 2.14, O 2.16, O 2.31, O 2.33", "guest's_Bader_charge_e": 1.09, "cell's_moment_μB": 1.0, "guest's_Hirshfeld_moment_μB": 0.59, "lowest_empty_level": {"over_the_film's_valence_edge_eV": -0.56, "share_on_the_guest": 0.58}, "atoms_within_3.6_Å_of_the_guest_xyz": "O -1.34 -0.46 1.61; O 1.42 0.51 -1.54; O 1.22 1.46 1.32; O -1.01 -1.65 -1.31; H -1.07 0.13 2.34; H 2.26 0.08 -1.34; O -1.50 0.42 -2.73; O 2.33 -0.83 2.02; O -0.96 -2.92 0.93; Si 1.86 0.61 2.62; O 0.53 3.24 -0.38; O -1.84 2.52 -1.29; Si -1.57 -2.08 2.14; Si -1.45 -1.17 -2.85; Si -1.57 -3.03 -0.57; Si 1.43 3.10 0.92"}, "cell 3": {"from_its_crystal_eV": 6.34, "charge_correction_in_that_eV": 1.53, "film's_bonds_changed": "none", "neighbours_Å": "O 2.03, O 2.06, O 2.37", "guest's_Bader_charge_e": 1.03, "cell's_moment_μB": 1.0, "guest's_Hirshfeld_moment_μB": 0.59, "lowest_empty_level": {"over_the_film's_valence_edge_eV": -1.34, "share_on_the_guest": 0.58}, "atoms_within_3.6_Å_of_the_guest_xyz": "O 1.62 1.03 -0.64; O -1.54 -1.18 0.69; O -0.80 2.15 -0.58; H 1.75 1.82 -0.02; O 1.15 0.78 2.41; Si -2.51 -1.70 -0.63; O -1.10 0.93 -2.86; Si -1.92 -1.18 2.38; O -2.89 -0.39 -1.50; O -0.69 2.62 1.97; O -0.52 -1.07 3.16; Si -0.89 2.39 -2.23; O -1.53 -2.61 -1.54; Si 0.87 2.37 2.32; Si 2.84 0.87 -1.79; Si -1.43 3.12 0.62; O 2.45 -0.49 -2.52; O 1.75 2.95 1.05"}}}}, "charges_with_no_value": {"+3": "In r²SCAN a hole lies in the film, or in a new bond between its anions, in most or all of the cells."}, "run_times": ["the guest's starting places, by geometry alone, 3 runs: 9 to 11 s each on 4 vCPUs (AMD EPYC 9755).", "relaxations with a learned potential, and not DFT, 30 runs (118 atoms): 5 to 30 s each on one shared H100.", "relaxations at each charge, in r²SCAN at the searches' cutoff, in our DFT code, 3 runs (118 atoms): 81 to 117 s each on one H100.", "relaxations at each charge, in r²SCAN at the searches' cutoff, in our DFT code, 4 runs (118 atoms): 74 to 171 s each on 4 vCPUs (AMD EPYC 9755).", "single points in r²SCAN, then r²SCAN+rVV10, then PBEsol, with the search for lower states, in our DFT code, 15 runs (117 to 118 atoms): 43 to 264 s each on 8 vCPUs (AMD EPYC, AMD EPYC 9755, Intel Xeon).", "single points in HSE06, then DD-PBE0, with the search for lower states, in our DFT code, 3 runs (117 atoms): 13 to 15 s each on one H200.", "relaxations of the film with the guest taken out, in r²SCAN at the searches' cutoff, in our DFT code, 3 runs (117 atoms): 290 to 409 s each on 4 vCPUs (AMD EPYC 9755).", "single points in r²SCAN, with the search for lower states, in our DFT code, 3 runs (117 atoms): 51 to 112 s each on 8 vCPUs (AMD EPYC 9755).", "single points in HSE06, then DD-PBE0, with the search for lower states, in our DFT code, 12 runs (118 atoms): 17 to 32 s each on one H100.", "the free atom in r²SCAN, in our DFT code (1 atoms): 26 s on 8 vCPUs (AMD EPYC).", "the free atom in r²SCAN+rVV10, in our DFT code (1 atoms): 33 s on 8 vCPUs (AMD EPYC).", "the free atom in PBEsol, in our DFT code (1 atoms): 16 s on 8 vCPUs (AMD EPYC).", "the free atom in HSE06, in our DFT code (1 atoms): 22 s on 8 vCPUs (AMD EPYC).", "the free atom in DD-PBE0, in our DFT code (1 atoms): 53 s on 8 vCPUs (AMD EPYC 9755).", "the guest's own crystal, relaxed in r²SCAN, in our DFT code (1 atoms): 10 s on 8 vCPUs (AMD EPYC).", "the guest's own crystal, relaxed in r²SCAN+rVV10, in our DFT code (1 atoms): 11 s on 8 vCPUs (AMD EPYC).", "the guest's own crystal, relaxed in PBEsol, in our DFT code (1 atoms): 8 s on 8 vCPUs (AMD EPYC)."]}